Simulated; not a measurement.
{"formula": "Sr3AlP3", "space_group": "Cmce", "property": "point defect", "of": {"defect": "interstitial Sr"}, "method": {"name": "HSE06 supercell at one k-point, with the atoms held where r²SCAN+rVV10 left them after a search in PBEsol, and corrected for its size", "program": "VASP 6.6.1, with our DFT code for the band gap and the permittivities, and pydefect 0.10.1 for the correction"}, "notes": ["Charges from +2 to 0 were calculated, in a supercell of 56 atoms whose images lie 9.9 Å apart. There, at one mean-value k-point, away from Γ, VASP relaxed six defect structures with PBEsol, and then, with r²SCAN+rVV10, the best at each charge that the defect held. A relaxation stops, often at its first step in the second functional, once it is predicted to gain under 4 meV more in the first or 8 meV in the second, and that gain is counted. One that runs out of steps may have up to 50 meV left. The size correction (after Kumagai and Oba) uses a static permittivity of 14.5 to 16.3 by axis.", "Only its likeliest places were calculated, so a lower one may have been missed. Only the nearest neighbours are listed, so longer bonds may be left out.", "A shallow level's depth isn't the hybrid's own, since the model takes its mass and permittivity from the study in r²SCAN.", "The remaining notes are on the crystal's structure and ground state.", "The gap in r²SCAN+rVV10 is typically 20 to 30% too narrow, by our tests."], "caution": "Some of these results are doubtful; see the notes after them.", "values": {"host_band_gap_eV": 1.79, "stable_charges": [2, 1, 0], "further_charges_may_be_stable": true, "transition_levels": [{"charges": "+2/+1", "above_valence_band_eV": 1.65, "below_conduction_band_eV": 0.14, "kind": "shallow donor"}, {"charges": "+1/0", "above_valence_band_eV": 1.76, "below_conduction_band_eV": 0.03, "kind": "shallow donor"}]}, "structure": {"cell": {"a": 18.642, "b": 6.435, "c": 12.372}, "sites": [["Sr", "8f", 0, 0.1688, 0.1529], ["Sr", "16g", 0.1772, 0.1848, 0.8684], ["Al", "8d", 0.4159, 0, 0], ["P", "8f", 0, 0.2075, 0.4003], ["P", "16g", 0.1576, 0.2004, 0.6189]], "relaxed_in": "r²SCAN+rVV10", "starting_structure": "a calculated one from the Alexandria database"}, "ground_state": {"method": "r²SCAN+rVV10", "program": "our DFT code", "energy_above_hull_meV_per_atom": 0, "magnetic_order": "none"}, "notes_on_the_results": {"notes": ["VASP then ran HSE06 on three of the defect's structures and on the perfect cell, with the atoms held. Those are the states that were stable in r²SCAN or might become so, and the hybrid hasn't tested any other charge. The valence-band top is the perfect cell's highest level, moved by r²SCAN's step from its k-point to the true top, and the gap of 1.8 eV is HSE06's by our DFT code.", "As the Fermi level rises through the gap, the defect's charge goes from +2 to +1, then 0. (+2/+1) is shallow: no deeper state of its electron was found, and a hydrogen-like model with a calculated band mass of 0.6 free-electron masses binds it by roughly 0.14 eV. (+1/0) is shallow: no deeper state of its electron was found, and a hydrogen-like model with a calculated band mass of 0.6 free-electron masses binds it by roughly 0.034 eV. No negative state was found to be stable in the gap.", "Counting from the valence-band top, the study from r²SCAN+rVV10's energies, in the same gap, has (+2/+1) shallow, about 0.14 eV from the conduction-band bottom by a hydrogen-like model; (+1/0) shallow, about 0.034 eV from the conduction-band bottom by a hydrogen-like model.", "At a charge of +2, it has 4 P at 2.81 Å, 4 Sr at 3.10 Å and 2 Al at 3.24 Å.", "No run was made at a negative charge, since the search stops where PBEsol shows no level of the defect's own for more electrons, so such a state isn't ruled out.", "The remaining notes are on the crystal's structure and ground state.", "Learned potentials relaxed some other structures of this formula and put them higher, and DFT didn't calculate them, so one may still be lower."], "on_the_method": {"known_error": "This sort of defect wasn't checked systematically, but donors' levels deeper than 0.1 eV were 0.3 eV from measured ones on average, and anion vacancies' 0.5 eV."}}, "run_times": {"this_property": ["Our DFT code, r²SCAN single point (28 atoms, 12 k-points): 15 s on 4 vCPUs (AMD EPYC).", "Our DFT code, r²SCAN single point (28 atoms, 48 k-points): 19 s on 16 vCPUs (AMD EPYC).", "Our DFT code, r²SCAN single point with band energies (28 atoms, 12 k-points, bands at 31 k-points): 17 s on 16 vCPUs (AMD EPYC).", "Our DFT code, r²SCAN single point with band energies (28 atoms, 12 k-points, bands at 4 k-points): 19 s on 4 vCPUs (AMD EPYC).", "Our DFT code, HSE06 single point (28 atoms, 12 k-points): 90 s on 32 vCPUs (AMD EPYC).", "Our DFT code, r²SCAN single point with band energies (28 atoms, 45 k-points, bands at 4 k-points): 10 s on 16 vCPUs (AMD EPYC).", "Our DFT code, r²SCAN DFPT Γ-point phonons, permittivity and Born charges with their ground state (28 atoms, 45 k-points, further k-points of its own for the field's response): 3.6 min on 16 vCPUs (AMD EPYC).", "pydefect, finite-size charge corrections, 8 runs: 2 to 4 s each on 4 vCPUs (AMD EPYC), summing to 23 s.", "Its runs, timed or not, include those on the perfect crystal, and the semilocal search for the defect's structures."]}}